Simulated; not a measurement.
{"formula": "Mg(H2PO4)2·4H2O", "space_group": "P-1", "property": "orbital make-up of the electronic states", "method": {"name": "r²SCAN+rVV10, with Löwdin's projections of the states", "program": "our DFT code", "known_error": "In our tests on 61 crystals, our DFT code and VASP agreed within 0.05 eV on a centre and 1 point on a share nine times in ten, but another choice of orbitals often changes a share by 10 to 60% of itself, and typically moves a centre by 0.1 eV, or by 0.3 for an early metal's d and 0.7 for a metal's p."}, "notes": ["Our DFT code projects the states on free atoms' orbitals, made orthogonal by Löwdin's method, and our own script averages over energy, so counts and shares are approximate.", "A shell's centre is the mean energy of the middle 80% of its filled states, over all its element's atoms, and its marks are the means around their 10% and 90% points. Its count includes its share of the bonds, so a formally empty shell has one too.", "What a shell has below the lowest energy that is counted, as in the 2s bands of N, O and F, is left out, so its count can be short.", "Energies are from the valence-band top, and states are counted down to −12 eV. A shell may have gaps between its marks, so its centre is a mean and needn't be a level. Weight in a distant band can pull a mark far out, and the centre too.", "The shares of the highest filled and the lowest empty state are means over any states that are degenerate with them. Those within 0.3 eV can differ, since a flatter band nearby can outweigh that state.", "The remaining notes are on the crystal's structure and ground state.", "The gap in r²SCAN+rVV10 is typically 20 to 30% too narrow, by our tests."], "caution": "Some of these results are doubtful; see the notes after them.", "structure": {"cell": {"a": 7.491, "b": 7.688, "c": 9.025, "alpha": 67.37, "beta": 85.49, "gamma": 73.72}, "sites": [["Mg", "2i", 0.1446, 0.2314, 0.2952], ["H", "2i", 0.0058, 0.3273, 0.7962], ["H", "2i", 0.1783, 0.7369, 0.8727], ["H", "2i", 0.172, 0.6287, 0.5089], ["H", "2i", 0.2128, 0.8705, 0.0955], ["H", "2i", 0.3227, -0.0072, 0.8537], ["H", "2i", 0.3017, 0.0424, 0.0686], ["H", "2i", 0.3228, 0.4434, 0.3853], ["H", "2i", 0.3369, 0.8287, 0.4341], ["H", "2i", 0.3612, 0.5018, 0.5997], ["H", "2i", 0.4059, 0.4265, 0.2265], ["H", "2i", 0.4734, 0.9604, 0.3763], ["H", "2i", 0.5126, 0.2561, 0.8683], ["P", "2i", 0.0893, 0.0988, 0.6884], ["P", "2i", 0.2397, 0.4345, 0.9152], ["O", "2i", 0.026, 0.7931, 0.2019], ["O", "2i", 0.0368, 0.9083, 0.7403], ["O", "2i", 0.0562, 0.2297, 0.5145], ["O", "2i", 0.0652, 0.5016, 0.8109], ["O", "2i", 0.2537, 0.2616, 0.0716], ["O", "2i", 0.2634, 0.6126, 0.9491], ["O", "2i", 0.3009, 0.0554, 0.7342], ["O", "2i", 0.3061, 0.5857, 0.4928], ["O", "2i", 0.3213, 0.9189, 0.0497], ["O", "2i", 0.3362, 0.3666, 0.317], ["O", "2i", 0.3434, 0.9644, 0.3965], ["O", "2i", 0.4107, 0.3799, 0.8115]], "relaxed_in": "r²SCAN+rVV10", "starting_structure": "a measured one from the Crystallography Open Database"}, "values": {"filled_shells": {"H 1s": {"electrons_per_atom": 0.4, "centre_eV": -6.44, "lower_mark_eV": -8.2, "upper_mark_eV": -3.6}, "P 3p": {"electrons_per_atom": 1.1, "centre_eV": -5.01, "lower_mark_eV": -7.6, "upper_mark_eV": -2.1}, "O 2p": {"electrons_per_atom": 5.1, "centre_eV": -2.84, "lower_mark_eV": -7.0, "upper_mark_eV": -0.4}}, "shares_within_0.3_eV_of_the_valence_band_top_percent": {"O 2p": 98, "the rest": 1}, "shares_within_0.3_eV_of_the_conduction_band_bottom_percent": {"H 1s": 43, "O 2p": 3, "the rest": 53}, "shares_of_the_highest_filled_state_percent": {"O 2p": 98, "the rest": 1}, "shares_of_the_lowest_empty_state_percent": {"H 1s": 44, "O 2p": 2, "the rest": 55}}, "ground_state": {"method": "r²SCAN+rVV10", "program": "our DFT code", "energy_above_hull_meV_per_atom": 0, "magnetic_order": "none"}, "notes_on_the_results": {"notes": ["The rest of the states lies in shells that aren't named, such as most elements' outer s, or in no orbital, as between the atoms. At the conduction-band bottom it is so large that the named shells are a poor description. Most metals' empty p shells aren't projected on, so their neighbours' counts and shares take in part of that weight.", "The remaining notes are on the crystal's structure and ground state.", "Its volume ends 5% smaller than in the measured structure from which it began. The calculation leaves out thermal and zero-point expansion."]}, "run_times": {"this_property": ["Our DFT code, r²SCAN+rVV10 single point with density of states (54 atoms, 48 k-points, 448-point k-mesh for the density of states): 2.1 min on 16 vCPUs (AMD EPYC)."]}}